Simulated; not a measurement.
{"formula": "Sr3Ta6Si4O26", "space_group": "P-62m", "property": "elastic stiffness", "method": {"name": "r²SCAN, from the stresses under strains of about 1% with the atoms relaxed, at 0 K", "program": "dft", "known_error": "In our tests of r²SCAN on semiconductors and insulators without moments, the bulk modulus was typically 6% from the measured one (167 crystals), and the shear modulus 4%, mostly too high (57)."}, "notes": ["The constants are the independent ones, in Voigt's notation, with x along a and y in the plane of a and b.", "The first three moduli are a polycrystal's, as Hill's means of Reuss's and Voigt's bounds, and they give the sound speeds and the Debye temperature. The hydrostatic bulk modulus is a single crystal's, in the limit of zero pressure. The minimum conductivity is Cahill's estimate of what vibrations alone would carry in the same solid fully disordered, at high temperature, and isn't the crystal's.", "An elastically stable crystal can still have unstable vibrations.", "The values leave out spin–orbit coupling.", "The remaining notes are on the crystal's structure and ground state.", "In a wide-gap oxide of Ti, V, Nb, Ta, Mo or W, the gap in r²SCAN is typically 0 to 15% below the measured edge of absorption, by our tests."], "values": {"bulk_modulus_GPa": 95.4, "shear_modulus_GPa": 77.2, "young_modulus_GPa": 182, "poisson_ratio": 0.18, "elastically_stable": true, "elastic_constants_GPa": {"C11": 239, "C12": 78.2, "C13": 6.1, "C33": 214, "C44": 59.6}, "density_g_per_cm3": 5.91, "hydrostatic_bulk_modulus_GPa": 93.9, "bulk_modulus_bounds_GPa": [93.9, 96.9], "shear_modulus_bounds_GPa": [74.5, 79.9], "universal_anisotropy_index": 0.39, "bulk_over_shear_modulus": 1.23, "young_moduli_along_x_y_z_GPa": [213, 213, 213], "linear_compressibilities_along_x_y_z_per_TPa": [3.07, 3.07, 4.51], "longitudinal_sound_speed_km_per_s": 5.79, "transverse_sound_speed_km_per_s": 3.61, "mean_sound_speed_km_per_s": 3.98, "debye_temperature_K": 498, "minimum_lattice_thermal_conductivity_W_per_m_K": 1.3}, "structure": {"cell": {"a": 8.932, "c": 7.633}, "sites": [["Sr", "3f", 0.3993, 0, 0], ["Ta", "6i", 0.7616, 0, 0.255], ["Si", "4h", "1/3", "2/3", 0.2891], ["O", "2d", "1/3", "2/3", 0.5], ["O", "3f", 0.7848, 0, 0], ["O", "3g", 0.713, 0, 0.5], ["O", "6i", 0.187, 0, 0.2713], ["O", "12l", 0.1774, 0.6868, 0.2061]], "relaxed_in": "r²SCAN", "starting_structure": "a measured one from the Crystallography Open Database"}, "ground_state": {"method": "r²SCAN", "program": "dft", "energy_above_hull_meV_per_atom": 5, "magnetic_order": "none"}, "run_times": {"this_property": ["r²SCAN relaxation in a fixed cell for the elastic constants, 5 runs (39 atoms, 4×4×4 k-mesh): from 23 s (2 steps) to 78 s (7 steps) on 16 vCPUs (AMD EPYC), summing to 4.3 min."]}}